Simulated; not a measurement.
{"formula": "NaCu6InO8", "space_group": "Pm-3", "property": "relaxed structure and formation energy", "method": {"name": "r²SCAN", "program": "dft", "known_error": "On oxides and halides in our tests, it missed measured formation enthalpies by 0.07 eV per atom and volumes by 1% on average. Its competing phases and elements may have used any of our builds. Put on one zero, their energies agreed within 0.13 meV per atom in nine of ten, but about one magnetic run in fifty ended in another state."}, "notes": ["A learned potential took the relaxation's first steps, and DFT finished it. No distortion of lower symmetry was looked for, except any that an order of spins or orbitals brings, so the crystal may be unstable against one.", "The hull is built from a list of measured and predicted phases of these elements, in the same method. Most of those were relaxed by a learned potential and then loosely by DFT, which in a few left the potential's cell as it was.", "In our tests the cohesive energies of 22 transition metals missed by 0.4 eV per atom on average, and a compound carries its elements' errors in proportion.", "The formation energy is relative to bcc Na, fcc Cu, tetragonal In and O₂ molecules.", "Our list of phases has no other structure of this formula, so none was compared.", "Its gap is called direct or indirect in the zone of the magnetic cell, which is twice as large as the crystal's primitive cell and folds its bands.", "r²SCAN can choose the wrong magnetic order, or give one to a crystal that really has none."], "caution": "Some of these results are doubtful; see the notes after them.", "values": {"formation_energy_eV_per_atom": -0.99, "energy_above_hull_meV_per_atom": 58, "cohesive_energy_eV_per_atom": 4.09, "band_gap_eV": 0.23, "gap_is_direct": false, "least_direct_gap_eV": 0.54, "density_g_per_cm3": 6.46, "volume_Å3_per_atom": 10.39, "magnetic_order": "antiferromagnetic", "kind_of_order_is_decided_in_this_method": true, "net_moment_μB_per_formula_unit": 0.0, "dimensions_of_bonding": 3, "is_polar": false, "nearest_neighbours_Å": {"Cu–O": 1.95, "In–O": 2.3, "Na–O": 2.46}, "neighbours": {"Na": "8 O at 2.46 Å [NaO₈ cube]", "Cu": "4 O at 1.95 Å and 2 Cu at 2.70 and 2.80 Å [CuO₄ square, angles 86 to 94°]", "In": "8 O at 2.30 Å [InO₈ cube]", "O": "3 Cu at 1.95 Å, 1 In at 2.30 Å and 1 Na at 2.46 Å"}, "shortest_distances_of_other_pairs_Å": {"Na–Cu": 3.06, "Cu–In": 3.09}, "lowest_mixture_of_other_formulas": [{"formula": "CuO", "space_group": "C2/c", "share_of_atoms": 0.75, "formation_energy_eV_per_atom": -0.771, "structure_is_from": "the Materials Project"}, {"formula": "NaInO2", "space_group": "R-3m", "share_of_atoms": 0.25, "formation_energy_eV_per_atom": -1.88, "structure_is_from": "the Materials Project"}], "energy_above_that_mixture_meV_per_atom": 58}, "structure": {"cell": {"a": 5.499}, "sites": [["Na", "1a", 0, 0, 0], ["Cu", "6f", 0.2454, 0, 0.5], ["In", "1b", 0.5, 0.5, 0.5], ["O", "8i", 0.258, 0.258, 0.258]], "relaxed_in": "r²SCAN", "before_relaxation": {"source": "a calculated one, made by putting other elements into a structure from the Materials Project or the Crystallography Open Database and relaxing it with the learned potential PET-OMat", "space_group": "Pm-3", "cell": {"a": 5.557}, "sites": [["Na", "1a", 0, 0, 0], ["Cu", "6f", 0.2462, 0, 0.5], ["In", "1b", 0.5, 0.5, 0.5], ["O", "8i", 0.2579, 0.2579, 0.2579]]}}, "notes_on_the_results": {"notes": ["Through its 8 O, Na shares edges with 12 Cu, and corners with 8 In. Through its 4 O, Cu shares edges with 2 Na and 2 In, and corners with 8 Cu (Cu–O–Cu 120°). Through its 8 O, In shares edges with 12 Cu, and corners with 8 Na.", "In its magnetic order, a distortion strains the crystal by up to 0.3% and shifts atoms by up to 0.05 Å, which is averaged out in the structure that is given.", "Without a U, the gap in r²SCAN of a compound with moments on an open d shell can be several times too narrow."]}, "run_times": {"relaxation_and_ground_state": ["The learned potential PET-MAD, first guess at the structure, which DFT may not use (16 atoms): 11 s on 4 vCPUs (AMD EPYC).", "r²SCAN single point, 5 runs (16 atoms): from 13 s (54 k-points, spin-polarised) to 32 s (256 k-points, spin-polarised, light settings) on 4 vCPUs (Intel Xeon), summing to 1.8 min.", "r²SCAN single point, 13 runs (spin-polarised): from 10 s (16 atoms, 250 k-points, light settings) to 43 s (32 atoms, 128 k-points, light settings) on 16 vCPUs, summing to 5.0 min.", "r²SCAN relaxation, 3 runs (spin-polarised): from 11 s (16 atoms, 250 k-points, 5 steps) to 34 s (32 atoms, 54 k-points, 6 steps) on 16 vCPUs, summing to 68 s.", "r²SCAN single point with band energies, 2 runs (32 atoms, 120 k-points, spin-polarised): 57 s (bands at 50 k-points) and 1.9 min (bands at 141 k-points) on 16 vCPUs.", "Together these used 2.5 vCPU-hours."]}}